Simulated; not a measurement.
{"formula": "Ba2Pd4Bi3Sb", "space_group": "P-4m2", "property": "Mössbauer parameters", "of": {"nucleus": "121Sb"}, "method": {"name": "r²SCAN+rVV10", "program": "dft", "known_error": "In our tests its isomer shifts missed 16 measured ones by 0.5 mm/s on average, and its quadrupole couplings missed 83 measured ones of various elements, three of them Sb's, by 10% in the median."}, "notes": ["The parameters are for atoms at rest. Velocities are for the γ ray of 37.13 keV. The coupling is eQVzz, for the ground level's tabulated quadrupole moment Q of −543 mb (Stone, IAEA, INDC(NDS)-0833, 2021).", "The isomer shift is against InSb, from the density at the nucleus by a straight line that is fitted to the measured shifts of 16 sites. In our tests that line put InSb itself at +0.47 mm/s, and not at zero. How well it ranks similar crystals hasn't been tested.", "Spin–orbit coupling is left out, which can move the gradients at and beside Bi and Sb. In our tests it moved some heavy elements' by next to nothing, and Bi's in Bi₂Se₃ by over half."], "values": {"sites": {"Sb": {"isomer_shift_mm_per_s": -0.22, "quadrupole_coupling_mm_per_s": 7.34, "Vzz_1e21_V_per_m2": -16.7, "asymmetry": 0, "Vzz_axis": "along c"}}}, "structure": {"cell": {"a": 4.869, "c": 10.806}, "sites": [["Ba", "2g", 0, 0.5, 0.2448], ["Pd", "1a", 0, 0, 0], ["Pd", "1b", 0.5, 0.5, 0], ["Pd", "2g", 0, 0.5, 0.6191], ["Bi", "1c", 0.5, 0.5, 0.5], ["Bi", "2g", 0, 0.5, 0.876], ["Sb", "1d", 0, 0, 0.5]], "relaxed_in": "r²SCAN+rVV10", "starting_structure": "a calculated one from the Alexandria database"}, "ground_state": {"method": "r²SCAN+rVV10", "program": "dft", "energy_above_hull_meV_per_atom": 22, "magnetic_order": "none"}, "notes_on_the_results": {"notes": ["By Löwdin's projections, Sb's valence shell holds 1.62 s and 3.44 p electrons, of which the p orbital along the axis of Vzz holds 1.27 electrons, and the two across it 1.08 each on average. These counts move charge from anions to cations, so they compare only between sites with like neighbours, and to about 0.03 electron. In our tests an imbalance of under 0.2 electron followed the gradient poorly. In a few test crystals an s electron was worth about −19 mm/s of shift, and a p electron +1."]}, "run_times": {"this_property": ["r²SCAN+rVV10 single point with electric field gradients, 2 runs (10 atoms): 17 s (726 k-points) and 25 s (1,568 k-points) on 16 vCPUs (AMD EPYC).", "r²SCAN+rVV10 single point (10 atoms, 384 k-points): 55 s on 4 vCPUs (AMD EPYC).", "Together these used 15 vCPU-minutes."]}}